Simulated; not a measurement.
{"molecule": "Mo(PF3)2", "what": "The cross section and rate for the ionisation of bis(trifluorophosphine)molybdenum by electrons, with its polarisability, in the gas", "formula": "F6MoP2", "ligands": {"PF3": "trifluorophosphine"}, "about": "Each species is calculated as one molecule in vacuum, in its lowest form found. Molecules are chosen to fill series, and some have never been made.", "series": ["The ions of M(PF3)2, in the gas", "The ions of MoL2 (L neutral), in the gas", "The ions of Mo(CO)₂₋ₙ(PF3)ₙ, in the gas", "The ions of Mo(PF3)ₙ, in the gas"], "method": {"structure": "The lowest form found of the neutral, a triplet, from starts that the learned potential OrbMol-v2 proposed. It was relaxed in ωB97X-D3(BJ), in PySCF.", "cross_section": "The binary-encounter-Bethe (BEB) model of Kim and Rudd (Phys. Rev. A 50, 3954), a formula with no fitted constant, on the binding and kinetic energies of Hartree–Fock orbitals from PySCF 2.15.1. Those are in def2-TZVP. The level with the largest share (99%) of the orbital that ωB97X-D3(BJ)'s ion lacks is moved to ωB97M-V's vertical ionisation energy, as is any that lies above that, and the others keep Hartree–Fock's energies, which are often too deep. The rates depend strongly on those levels, so they're rougher than the peak. It's the total over all the ions that a collision gives, but leaves out excitation followed by autoionisation. Orbitals of like energies are listed together. Atoms beyond Ne have that basis uncontracted, and SBKJC core potentials, after Huo and Kim (Chem. Phys. Lett. 319, 576). Ionisation from those cores is left out.", "on_G₀W₀'s_levels": "The same sum, on ωB97X-D3(BJ)'s orbitals in that basis, with their binding energies from PySCF's G₀W₀ (density-fitted, by analytic continuation), and with no level moved. Each estimates a band of the photoelectron spectrum, without spin–orbit coupling, though beyond about 20 eV a real band often breaks up into satellites. Levels that DFT puts deeper than 40 eV only keep DFT's energies, and are marked so. A level's make-up is Löwdin's, in the free atoms' orbitals. Each spin has levels of its own, which only roughly stand for the ion's multiplets.", "dipole_and_polarisability": "ωB97M-V without its VV10 term, in PySCF, with all electrons in x2c-TZVPPall and diffuse functions. The polarisability is the electronic part alone, from the dipole in small static fields."}, "checks_against_measurements": ["On 1 measured peak cross section of a transition metal's compound, BEB on Hartree–Fock's levels is off by 0.30 Å² (2.0%), but that is too few to judge. BEB on G₀W₀'s levels is off by 9.7%.", "The rates, and the cross sections away from the peak, aren't checked.", "On 23 measured first photoelectron bands of transition metals' compounds (mostly closed shells), G₀W₀ is off by a mean of 0.25 eV (2.6%) and at most 0.7 eV, which passes the limit of 5% that was set beforehand. Their deeper levels aren't checked.", "On 16 measured polarisabilities (of hydrides, halides, three metallocenes and OsO4), ωB97M-V is off by a mean of 0.31 Å³ (3.6%), which passes the limit of 6% that was set beforehand, as do its trends. It had no case like this one, so this counts as unchecked."], "doubts": ["Some of these results are doubtful; see the notes after them."], "vertical_ionisation_energy_eV": {"ωB97M-V": 7.56, "PBE0-D3(BJ)": 7.62, "r²SCAN-D4": 7.63, "B2GP-PLYP-D3(BJ)": 7.84}, "Hartree–Fock_orbitals_[binding_eV,kinetic_eV,electrons]": [[7.7, 42.1, 1, "moved to the ionisation energy"], [8.3, 39.5, 1], [9.1, 42.8, 2], [9.9, 47.0, 2], [13.2, 45.9, 1], [13.4, 46.0, 1], [14.7, 49.3, 2], [17.6, 90.8, 6], [18.0, 88.0, 6], [19.2, 81.5, 8], [20.2, 71.9, 2], [20.9, 73.0, 8], [21.2, 69.9, 2], [24.6, 62.2, 4], [43.9, 104.8, 8], [45.4, 92.8, 4], [46.6, 50.7, 1], [47.7, 49.3, 1], [48.7, 48.8, 1], [51.1, 48.9, 3], [79.2, 32.7, 1], [81.7, 32.2, 1], [716.2, 1013.4, 12]], "BEB_cross_section_Å²": {"8 eV": 0.0461, "10 eV": 0.553, "12 eV": 1.43, "15 eV": 2.66, "20 eV": 4.74, "30 eV": 9.25, "50 eV": 13.7, "70 eV": 15.4, "100 eV": 15.9, "200 eV": 13.9, "500 eV": 8.9, "1000 eV": 5.6}, "its_peak": {"eV": 96, "Å²": 15.9}, "BEB_rate_coefficient_for_Maxwellian_electrons_m³_per_s": {"kT = 2 eV": {"value": 7e-16, "with_the_methods'_highest_and_lowest_ionisation_energies": [6.6e-16, 7e-16]}, "kT = 3 eV": {"value": 4.1e-15, "with_the_methods'_highest_and_lowest_ionisation_energies": [3.9e-15, 4.1e-15]}, "kT = 5 eV": {"value": 2.1e-14, "with_the_methods'_highest_and_lowest_ionisation_energies": [2e-14, 2.1e-14]}, "kT = 10 eV": {"value": 9.9e-14, "with_the_methods'_highest_and_lowest_ionisation_energies": [9.8e-14, 9.9e-14]}}, "on_G₀W₀'s_levels": {"G₀W₀_levels_[binding_eV,kinetic_eV,electrons,make-up]": [[7.3, 45.1, 1, "78% Mo 4d"], [7.8, 41.5, 1, "77% Mo 4d"], [8.1, 45.2, 2, "75% Mo 4d"], [8.3, 48.3, 1, "91% Mo 4d"], [8.8, 46.5, 1, "77% Mo 4d"], [12.1, 53.4, 1, "33% F 2p, 28% Mo 4d"], [12.4, 54.1, 1, "33% F 2p, 30% Mo 4d"], [13.1, 57.8, 2, "47% F 2p"], [15.1, 92.7, 6, "99% F 2p"], [15.5, 88.2, 6, "96% F 2p"], [16.6, 81.5, 8, "98% F 2p"], [17.6, 67.7, 2, "80% F 2p"], [18.1, 64.7, 2, "75% F 2p"], [18.6, 73.4, 8, "81% F 2p"], [21.8, 62.1, 4, "57% F 2p, 24% P 3s"], [37.4, 105.5, 8, "88% F 2s"], [38.9, 90.3, 4, "75% F 2s"], [43.3, 49.9, 2, "99% Mo 4p", "DFT's"], [44.6, 49.2, 3, "98% Mo 4p", "DFT's"], [45.1, 49.3, 1, "98% Mo 4p", "DFT's"], [71.2, 32.9, 2, "97% Mo 4s", "DFT's"], [674.3, 1012.8, 12, "100% F 1s", "DFT's"]], "BEB_cross_section_Å²": {"8 eV": 0.0933, "10 eV": 1.06, "12 eV": 2.09, "15 eV": 3.59, "20 eV": 6.72, "30 eV": 12.1, "50 eV": 17.1, "70 eV": 18.9, "100 eV": 19.2, "200 eV": 16.5, "500 eV": 10.4, "1000 eV": 6.51}, "its_peak": {"eV": 91, "Å²": 19.3}, "BEB_rate_coefficient_for_Maxwellian_electrons_m³_per_s": {"kT = 2 eV": 1.1e-15, "kT = 3 eV": 6e-15, "kT = 5 eV": 2.9e-14, "kT = 10 eV": 1.3e-13}, "agreement": "Its first level, at 7.35 eV, is 3% below ωB97M-V's vertical ionisation energy. Its peak is 21% above that on Hartree–Fock's levels, and its rate at kT = 3 eV is 48% above theirs."}, "in_ωB97M-V": {"dipole_moment_D": 5.96, "mean_polarisability_Å³": 14.5}, "atoms_in_ωB97X-D3(BJ)_Å": "Mo 0.000 0.000 0.000; F -2.616 -1.736 -0.935; P -1.319 -0.990 -1.465; F -0.812 -2.170 -2.372; F -2.047 -0.183 -2.602; F 0.722 0.071 -3.290; P 1.143 0.463 -1.827; F 1.456 1.979 -2.153; F 2.629 -0.066 -1.942", "notes_on_the_results": {"doubts": ["The singlet of Mo(PF3)2 lies too close to its triplet to be sure of its spin."]}, "run_times": ["ωB97X-D3(BJ) relaxations of a neutral species, with its vibrations, and its single points in four functionals and with spin–orbit coupling, and its ions at that structure, its Hartree–Fock orbitals and its dipole in small fields, in PySCF (9 atoms): 2,884 s on 8 vCPUs (Intel Xeon).", "ωB97X-D3(BJ) single points of a neutral and its cation, with the neutral's Hartree–Fock orbitals and G0W0 levels, in PySCF (9 atoms): 293 s on 8 vCPUs (Intel Xeon)."]}